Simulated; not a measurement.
{"formula": "Yb2MgS4", "space_group": "Fd-3m", "property": "refractive index and optical absorption", "method": {"name": "r²SCAN by independent particles, moved to HSE06's gap, without excitons, local fields, phonons or spin–orbit coupling", "program": "dft", "known_error": "We have no test on compounds of ytterbium, and in our tests on 54 other crystals with direct gaps over 1.2 eV, it missed the refractive index measured below the gap by 3% on average."}, "notes": ["Spin–orbit coupling, which is left out, splits a partly filled f shell, and may change the gap and this spectrum markedly.", "The onsets share the error of HSE06's gap. We have no test on such magnets, and in our tests on 44 magnetic insulators of 3d metals HSE06 missed the measured gap by 0.7 eV on average.", "The remaining notes are on the crystal's structure and ground state.", "r²SCAN binds trivalent Yb too weakly, by about 0.6 eV for each Yb atom beyond its usual error, and divalent YbCl₂ by 0.4, in our tests against measurement. It also puts Yb's filled 4f levels too high, which narrows the gap of a compound of divalent Yb or closes it.", "Beside the open 4f shell of trivalent Ce, Eu or Yb, the gap in r²SCAN usually opens at the 4f levels, and was 4 to 8 times too narrow in our tests on five oxides.", "r²SCAN can choose the wrong magnetic order, or give one to a crystal that really has none."], "caution": "Some of these results are doubtful; see the notes after them.", "values": {"refractive_index_at_long_wavelengths": 2.61, "electronic_permittivity": 6.81, "refractive_index_at_589_nm": 3.37, "abbe_number": null, "onset_of_direct_absorption_at_1_per_μm_eV": 2.29, "onset_above_band_gap_eV": 0.05, "onset_of_direct_absorption_at_10_per_μm_eV": 2.4, "direct_absorption_at_589_nm_per_μm": 0, "efficiency_of_an_ideal_solar_cell_0.5_μm_thick_by_direct_absorption_percent": 16.1}, "structure": {"origin_choice": 2, "cell": {"a": 11.009}, "sites": [["Yb", "16c", 0, 0, 0], ["Mg", "8b", 0.375, 0.375, 0.375], ["S", "32e", 0.2453, 0.2453, 0.2453]], "relaxed_in": "r²SCAN", "starting_structure": "a measured one from the Crystallography Open Database"}, "ground_state": {"method": "r²SCAN", "program": "dft", "energy_above_hull_meV_per_atom": 57, "magnetic_order": "antiferromagnetic", "kind_of_order_is_decided_in_this_method": false}, "notes_on_the_results": {"notes": ["The shift to HSE06's gap, of 2.09 eV, is probably set by d or f levels. It would then be false for the other transitions, and this spectrum far from the real one.", "Every transition is moved up by 2.09 eV, which makes the least direct gap 2.29 eV, as in HSE06. The band gap in HSE06 is 2.24 eV, and without phonons nothing is absorbed between the two.", "The transition across r²SCAN's least direct gap is forbidden or nearly so: its Kane energy 2|p|²/m is under 0.01 eV. No transition at that point up to 3.0 eV higher has a mean Kane energy of 1 eV.", "The polarisations' onsets lie close together: their spread, from where one reaches 1 per μm to where all do, is 0.07 eV.", "Up to 9 eV, the mean ε₂, smoothed by 0.1 eV, has a peak of 18 at 2.6 eV.", "The mean index rises by 1.3845 from 656 to 486 nm, for an Abbe number of 1.7, which doesn't count, since the crystal absorbs at or near those wavelengths.", "Sunlight (AM1.5G) offers 10.0 mA/cm² above the band gap of 2.24 eV, of which a film 500 nm thick on a mirror, with no reflection at its front, absorbs 9.1. With only the radiative loss of a perfect absorber with that gap, a film's efficiency would be 16.1%. That is as uncertain as the absorption near the edge.", "The shift exceeds the gap that it corrects, so the strength of the absorption near the edge is uncertain. Where that absorption is strong, the index is uncertain too, even at long wavelengths. In a magnet one shift for all transitions is crude, and those within an ion's own shell, which colour many such crystals, are missing. Its magnetic order, with its orbitals, has less symmetry than the given structure, and so adds to any difference between polarisations. Domains, or warmth, would average that part out. r²SCAN misplaces the f levels of Yb, so the transitions from or to them are unreliable.", "The order of its spins splits polarisations that the given structure makes alike, so the spread of the onsets is unsure, and the birefringence may owe something to that order.", "The remaining notes are on the crystal's structure and ground state.", "Learned potentials relaxed some other structures of this formula and put them higher, and DFT didn't calculate them, so one may still be lower.", "The magnetic order is undecided, since the states that were compared may fill their orbitals differently.", "The ground state's band edges weren't searched for again with spin–orbit coupling, so its gap with that may be too wide."]}, "run_times": {"this_property": ["HSE06 single point with band energies (28 atoms, 18 k-points, bands at 5 k-points, spin-polarised): 33 min on 32 vCPUs (AMD EPYC).", "r²SCAN single point with independent-particle optics, 2 runs (28 atoms, 216 k-points, spin-polarised): 9.2 min (1 k-point for the optics, 75 empty bands) and 74 min (163 empty bands, k·p interpolation between the k-points) on 16 vCPUs (AMD EPYC).", "Together these used 40 vCPU-hours."]}}